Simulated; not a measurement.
{"formula": "Zr3IrPtAuZn3", "space_group": "P-6", "property": "relaxed structure and formation energy", "method": {"name": "r²SCAN", "program": "dft", "known_error": "On alloys and other crystals with few anions or none in our tests, it missed measured formation enthalpies by 0.05 eV per atom and volumes by 1.5% on average. Its competing phases and elements may have used any of our builds. Put on one zero, their energies agreed within 0.13 meV per atom in nine of ten, but about one magnetic run in fifty ended in another state."}, "notes": ["A learned potential took the relaxation's first steps, and DFT finished it. No distortion of lower symmetry was looked for, except any that an order of spins or orbitals brings, so the crystal may be unstable against one.", "The values with spin–orbit coupling rest on a further run, with no atom moved. All the others leave it out.", "The hull is built from a list of measured and predicted phases of these elements, in the same method. Most of those were relaxed by a learned potential and then loosely by DFT, which in a few left the potential's cell as it was.", "In our tests the cohesive energies of 22 transition metals missed by 0.4 eV per atom on average, and a compound carries its elements' errors in proportion.", "The states at the Fermi level are averaged over about 0.1 eV.", "Our list of phases has no other structure of this formula, so none was compared."], "values": {"formation_energy_eV_per_atom": -0.763, "energy_above_hull_meV_per_atom": 0, "cohesive_energy_eV_per_atom": 4.95, "band_gap_eV": 0.0, "states_at_fermi_level_per_eV_per_atom": 0.47, "unenhanced_sommerfeld_coefficient_mJ_per_K2_per_mol_of_atoms": 1.1, "density_g_per_cm3": 11.12, "volume_Å3_per_atom": 17.48, "magnetic_order": "none", "formation_energy_with_spin_orbit_eV_per_atom": -0.772, "band_gap_with_spin_orbit_eV": 0.0, "states_at_fermi_level_with_spin_orbit_per_eV_per_atom": 0.49, "dimensions_of_bonding": 3, "is_polar": false, "nearest_neighbours_Å": {"Au–Zn": 2.62, "Pt–Zn": 2.67, "Ir–Zn": 2.68, "Zr–Ir": 2.76}, "neighbours": {"Zr": "2 Ir at 2.76 Å, 2 Pt at 2.84 Å, 6 Zn (2 at 2.91, 2 at 3.09 and 2 at 3.14 Å), 1 Au at 2.94 Å and 2 Zr at 3.43 Å", "Ir": "3 Zn at 2.68 Å and 6 Zr at 2.76 Å", "Pt": "3 Zn at 2.67 Å and 6 Zr at 2.84 Å", "Au": "6 Zn at 2.62 Å and 3 Zr at 2.94 Å", "Zn": "2 Au at 2.62 Å, 1 Pt at 2.67 Å, 1 Ir at 2.68 Å and 6 Zr (2 at 2.91, 2 at 3.09 and 2 at 3.14 Å)"}, "shortest_distances_of_other_pairs_Å": {"Ir–Ir": 3.43, "Pt–Pt": 3.43, "Au–Au": 3.43, "Zn–Zn": 3.43}, "lowest_mixture_of_other_formulas": [{"formula": "Zr3Pt2AuZn3", "space_group": "P-62m", "share_of_atoms": 0.5, "formation_energy_eV_per_atom": -0.802, "structure_is_from": "OQMD"}, {"formula": "ZrIrZn", "space_group": "Cmcm", "share_of_atoms": 0.333, "formation_energy_eV_per_atom": -0.81, "structure_is_from": "Alexandria"}, {"formula": "ZrAuZn", "space_group": "P6_3/mmc", "share_of_atoms": 0.167, "formation_energy_eV_per_atom": -0.536, "structure_is_from": "Alexandria"}], "energy_above_that_mixture_meV_per_atom": -3}, "structure": {"cell": {"a": 7.283, "c": 3.426}, "sites": [["Zr", "3j", 0.0663, 0.3248, 0], ["Ir", "1b", 0, 0, 0.5], ["Pt", "1d", "1/3", "2/3", 0.5], ["Au", "1e", "2/3", "1/3", 0], ["Zn", "3k", 0.3944, 0.3346, 0.5]], "relaxed_in": "r²SCAN", "before_relaxation": {"source": "a calculated one from the Open Quantum Materials Database", "space_group": "P-6", "cell": {"a": 7.336, "c": 3.449}, "sites": [["Zr", "3j", 0.0663, 0.3245, 0], ["Ir", "1b", 0, 0, 0.5], ["Pt", "1d", "1/3", "2/3", 0.5], ["Au", "1e", "2/3", "1/3", 0], ["Zn", "3k", 0.3937, 0.3338, 0.5]]}}, "notes_on_the_results": {"notes": ["The formation energy is relative to ω-Zr (lower in r²SCAN than its usual form), fcc Ir, fcc Pt, fcc Au and hcp Zn.", "No lower state came from starting with parallel or opposed spins."]}, "run_times": {"relaxation_and_ground_state": ["The learned potential PET-MAD, first guess at the structure, which DFT may not use (9 atoms): 11 s on 4 vCPUs (AMD EPYC).", "r²SCAN single point, 7 runs (9 atoms): from 9 s (250 k-points, light settings) to 30 s (686 k-points) on 4 vCPUs (AMD EPYC), summing to 2.1 min.", "r²SCAN single point, 5 runs (spin-polarised, light settings): from 11 s (18 atoms, 5×5×5 k-mesh) to 42 s (18 atoms, 180 k-points) on 16 vCPUs (AMD EPYC), summing to 2.4 min.", "r²SCAN relaxation, 2 runs (9 atoms): 10 s (275 k-points, 5 steps) and 14 s (686 k-points, 4 steps) on 16 vCPUs (AMD EPYC).", "r²SCAN single point with band energies (9 atoms, 432 k-points, bands at 176 k-points): 17 s on 16 vCPUs (AMD EPYC).", "r²SCAN single point with density of states (9 atoms, 144 k-points, 1,152-point k-mesh for the density of states): 20 s on 4 vCPUs (AMD EPYC).", "r²SCAN+SOC single point with density of states (9 atoms, 144 k-points, 1,152-point k-mesh for the density of states): 24 s on 16 vCPUs (AMD EPYC).", "Together these used 67 vCPU-minutes."]}}